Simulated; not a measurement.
{"formula": "Ca2Rh4AgSb3", "space_group": "P-4m2", "property": "Mössbauer parameters", "of": {"nucleus": "121Sb"}, "method": {"name": "r²SCAN", "program": "dft", "known_error": "In our tests its isomer shifts missed 16 measured ones by 0.5 mm/s on average, and its quadrupole couplings missed 83 measured ones of various elements, three of them Sb's, by 10% in the median."}, "notes": ["The parameters are for atoms at rest. Velocities are for the γ ray of 37.13 keV. The coupling is eQVzz, for the ground level's tabulated quadrupole moment Q of −543 mb (Stone, IAEA, INDC(NDS)-0833, 2021). A site's number counts its element's sites in the structure's order.", "The isomer shift is against InSb, from the density at the nucleus by a straight line that is fitted to the measured shifts of 16 sites. In our tests that line put InSb itself at +0.47 mm/s, and not at zero. How well it ranks similar crystals hasn't been tested.", "Spin–orbit coupling is left out, which can move the gradients at and beside Sb. In our tests it moved some heavy elements' by next to nothing, and Bi's in Bi₂Se₃ by over half."], "structure": {"cell": {"a": 4.308, "c": 11.105}, "sites": [["Ca", "2g", 0, 0.5, 0.2601], ["Rh", "1a", 0, 0, 0], ["Rh", "1b", 0.5, 0.5, 0], ["Rh", "2g", 0, 0.5, 0.6404], ["Ag", "1c", 0.5, 0.5, 0.5], ["Sb", "1d", 0, 0, 0.5], ["Sb", "2g", 0, 0.5, 0.8672]], "relaxed_in": "r²SCAN", "starting_structure": "a calculated one from the Alexandria database"}, "values": {"sites": {"Sb1": {"isomer_shift_mm_per_s": 1.33, "quadrupole_coupling_mm_per_s": 3.57, "Vzz_1e21_V_per_m2": -8.14, "asymmetry": 0, "Vzz_axis": "along c"}, "Sb2": {"isomer_shift_mm_per_s": 2.05, "quadrupole_coupling_mm_per_s": 5.17, "Vzz_1e21_V_per_m2": -11.8, "asymmetry": 0.2, "Vzz_axis": "along c (towards a neighbouring Rh)"}}, "mean_isomer_shift_mm_per_s": 1.81}, "ground_state": {"method": "r²SCAN", "program": "dft", "energy_above_hull_meV_per_atom": 62, "magnetic_order": "none"}, "notes_on_the_results": {"notes": ["By Löwdin's projections, Sb1's valence shell holds 1.58 s and 3.57 p electrons, of which the p orbital along the axis of Vzz holds 1.23 electrons, and the two across it 1.17 each on average; Sb2's valence shell holds 1.52 s and 3.47 p electrons, of which the p orbital along the axis of Vzz holds 1.17 electrons, and the two across it 1.15 each on average. These counts move charge from anions to cations, so they compare only between sites with like neighbours, and to about 0.03 electron. In our tests an imbalance of under 0.2 electron followed the gradient poorly. In a few test crystals an s electron was worth about −19 mm/s of shift, and a p electron +1."]}, "run_times": {"this_property": ["r²SCAN single point with electric field gradients, 2 runs (10 atoms): 15 s (968 k-points) and 30 s (1,960 k-points) on 16 vCPUs (AMD EPYC).", "r²SCAN single point (10 atoms, 432 k-points): 44 s on 4 vCPUs (AMD EPYC).", "Together these used 15 vCPU-minutes."]}}